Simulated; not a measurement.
{"formula": "HfZrRhIr", "space_group": "F-43m", "property": "optical response and colour of a metal", "method": {"name": "r²SCAN", "program": "dft", "known_error": "In our tests on 21 metals, its reflectance near 633 nm missed the measured one by 4 percentage points in the median, but by 19 to 28 in copper, TiN and AuAl₂, and in an earlier test by 38 in VN."}, "notes": ["The spectrum is that of independent particles, without local fields or spin–orbit coupling. The free electrons' damping isn't calculated, but taken as 0.1 eV. The transitions between bands are smeared by 0.1 eV, and their lifetimes, which would smooth peaks and dips, are left out.", "A reflectance is a flat surface's at normal incidence, and the colour is that of its mirror reflection in daylight. They and ε are means over polarisations. The film is free-standing and has that mean ε, and the sunlight is AM1.5G. The sphere is far smaller than the wavelength, and a value for a range is a mean over photon energy. The dip is the lowest clear local minimum from 390 to 750 nm, and its place is only rough.", "The lowest plasmon is taken as the first energy at which ε₁ rises through zero with an ε₂ under 2, or under 5 if that zero is sharp. The strongest peak of energy loss can lie far higher. Over 8 eV ε₁ often grazes zero, so the plasmon can be many eV wide, and another zero could have counted. Its energy hasn't been tested against measurement."], "values": {"unscreened_plasma_energy_of_free_electrons_eV": 6.26, "lowest_plasmon_eV": 12.42, "interband_onset_eV": null, "reflectance_percent": {"450 nm": 33, "550 nm": 31, "633 nm": 52, "650 nm": 57}, "permittivity_at_633_nm": {"ε1": -3.9, "ε2": 6.9}, "dip_in_reflectance": {"wavelength_nm": 520, "reflectance_percent": 30}, "interband_ε2": {"0.5 eV": 71, "0.75 eV": 32, "1 eV": 26, "1.25 eV": 19, "1.5 eV": 12, "2 eV": 6.2, "3 eV": 11, "5 eV": 13}, "plasmonic_quality_−ε1/ε2_at_633_nm": 0.57, "colour_CIELAB": {"L*": 66, "a*": 15, "b*": 2, "C*": 15}, "sunlight_absorbed_by_an_opaque_piece_percent": 38, "daylight_through_a_10_nm_film_percent": 51, "absorption_of_a_small_sphere_in_water_um2_per_um3": {"400 to 700 nm": 19, "700 to 1350 nm": 5.2}, "mean_interband_ε2_from_800_to_2500_nm": 29}, "structure": {"cell": {"a": 6.546}, "sites": [["Hf", "4a", 0, 0, 0], ["Zr", "4b", 0.5, 0.5, 0.5], ["Rh", "4c", 0.25, 0.25, 0.25], ["Ir", "4d", 0.75, 0.75, 0.75]], "relaxed_in": "r²SCAN", "starting_structure": "a calculated one from the Alexandria database"}, "ground_state": {"method": "r²SCAN", "program": "dft", "energy_above_hull_meV_per_atom": 92, "magnetic_order": "none"}, "notes_on_the_results": {"notes": ["The mean ε₁ first rises through zero at 2.14 eV, but with an ε₂ of 6.4 that is too damped to count as a plasmon. The lowest zero that is sharp, or has little loss, is the plasmon at 12.42 eV.", "Up to 8 eV, the mean ε₂ of the transitions between bands has local peaks of 21 at 4.1 eV and 13 at 6.3 eV. It is already over 1 at 0.3 eV, the lowest energy that is looked at, so no onset is given. A clear window, in which it stays under 1 just above the plasmon, is looked for only where the plasmon lies under 5 eV.", "Between 0.5 and 5 eV, a small sphere of it in water absorbs with its most prominent peak at 2.02 eV, where its cross-section for each volume is 32 μm² per μm³ and ε is −2.6 + 6.6i. By 5 eV that cross-section has risen further, to 40. The sphere's plasmon needs ε₁ near −3.5 and a small ε₂."]}, "run_times": {"this_property": ["r²SCAN single point with independent-particle optics (4 atoms, 1,024 k-points, 80 bands, k·p interpolation between the k-points): 29 s on 4 vCPUs (AMD EPYC)."]}}